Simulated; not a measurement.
{"property": "core-level binding energies and their shifts (XPS)", "surface": "bare monoclinic ZrO₂(001)", "species": "MeOH (methanol), after a reaction on the surface. It is split into CH3O (bonded to the surface's Zr) and H (bonded to the surface's O). Within the adsorbate 1 O–H bond opened.", "structure_from": "r²SCAN+rVV10 in our DFT code relaxed it, after a search with a learned potential. That search was for the whole adsorbate and met this product on the way, so other products may lie lower, and the barrier to it wasn't calculated. In that functional it lies at -2.44 eV from the clean slab and the free adsorbate.", "series": ["Core levels of the products of the adsorption of water and the alcohols, ROH, on bare monoclinic ZrO₂(001), changing the group R", "Core levels of the products of the adsorption of MeOH on monoclinic ZrO₂(001), changing how the surface is ended"], "slab": "The slab was cut from the bulk crystal, with 4 trilayers, of which the lowest is held. Its back is bare and relaxed. Here its cell has 65 O, 32 Zr, C and 4 H in all, on 1.07 nm², which makes 0.93 of the added species per nm². The clean face is metastable, as a rearranged form of a slab of 96 atoms lies about 0.3 eV lower in r²SCAN+rVV10.", "definition": "A binding energy is the energy that takes one electron out of that atom's core shell, with the other electrons relaxed and the nuclei held, as in the main line of an X-ray photoelectron spectrum (XPS). It counts from the clean face's vacuum level, with the substrate's own lines held where they are on the clean face, as spectra are aligned in practice. A measured spectrum counts from the sample's Fermi level, and so lies several eV lower, so it's the distances between the lines here, the substrate's included, that compare with one. A shift is this line less the other, so that a positive one is a higher binding energy. Its initial-state part is the change in the depth of the shell's Kohn–Sham level without a hole, and its final-state part is the rest, which is negative where the hole is better screened. Satellites, multiplets and vibrations are left out.", "method": "Plane-wave PAW DFT in VASP 6.6.1, in r²SCAN, HSE06 and PBEsol, all on that one structure, with a cutoff of 450 eV, real-space projectors, Gaussian smearing of 0.05 eV, the Γ point, and the Coulomb kernel cut off across the vacuum. The PAW files are O, Zr_sv, C and H. Each energy is the difference of two self-consistent total energies, with and without the hole (ΔSCF). The hole is spherical and has no spin, and the rest of the core is frozen. The runs have no spin. The electron leaves the slab. Our own classical correction turns the thin slab, with a hole in every cell, into a thick solid with one hole. It treats the hole as a charge in a layered dielectric (after Komsa and Pasquarello, Phys. Rev. Lett. 110, 095505, 2013), whose permittivity is the slab's own answer to a field in r²SCAN. With a hole the bands' fillings are held, with few or no empty bands, so VASP's warnings of too few bands and of their order are expected. The energy is minimised until a step gains under 3 meV, or for at most 16 steps (twice, if those still gain over 30), in PBEsol from the ground state's orbitals, and then in each other functional from the last one's. That aims at the state which grows out of the ground state, though where the hole pulls an empty level down, electrons can drift into it. Charges are Bader's, from critic2, and count the hole's own. They're only a rough guide to a shift, since a hole makes its atom's basin swell, and the border between two atoms of one element moves easily. So a species' gain of Bader electrons overstates what the hole draws from the slab, most of all where its atom is bonded to the surface. A bond here is a distance within about 0.4 Å of the sum of two covalent radii.", "scale": "The calculation gives only differences, so each functional is made to match one measured line of each element, which no shift depends on: O 1s at 539.9 eV in H2O gas (as given by Ozaki et al., 2016); C 1s at 290.84 eV in CH4 gas (as given by Wang and Chong, 2025); Zr 3d5/2 at 178.8 eV from the Fermi level in zirconium (as given by the X-Ray Data Booklet), with HSE06 made to match r²SCAN on ZrCl4 gas instead. ", "known_errors": "Our lab check was on OH, water and small molecules on oxides, half of them on TiO₂. r²SCAN missed 14 measured shifts between two lines of one element in one sample by 0.30 eV on average, or 11% of their mean size (HSE06 by 0.31 eV and PBEsol by 0.29 eV), and by 1.1 at most, and had the right sign in 14 of the 14 of 0.2 eV or more. It missed 4 distances between lines of unlike elements by 0.34 eV on average, or 0.16% (HSE06 by 0.26 eV and PBEsol by 0.53 eV), and by 0.5 at most. That met our own marks. It had no case like this one, with such a species on this sort of substrate, so these values' errors may be larger. A transition metal's own line in a compound is less sure: r²SCAN missed 6 measured shifts of Ti, Cr, Fe and Co between gases by 0.45 eV on average, or 18% (HSE06 by 0.30 eV). The scale of Zr is set in a metallic crystal, and carries over to other materials less well. On such scales r²SCAN's binding energies of gases were off from measurements by -0.1 to +0.1 eV for Sn, -1.2 to -0.3 eV for Ti, -1.1 to -0.3 eV for Cr, +0.3 to +0.4 eV for Fe and +0.2 to +0.9 eV for Co (at most 0.3%), and no other element was tested. A distance between such a line and another element's has that error too, and shifts between like compounds should be surer. On the molecules by which we chose the PAW files, r²SCAN's shifts differed on average from those of all-electron PySCF, whose whole core relaxes, by 0.03 eV for O (2%; 8 molecules; 0.05 eV in the final-state part alone), 0.05 eV for C (1%; 10 molecules; 0.03 eV in the final-state part alone) and 0.05 eV for Zr (2%; 4 molecules; 0.05 eV in the final-state part alone). In tests on a few insulators and semiconductors, a line moved by 0.03 eV on average and 0.16 at most with the holes twice as far apart, at the same coverage (21 holes, in PBEsol); by 0.03 eV on average and 0.10 at most with a thicker slab (9 holes, in PBEsol); by 0.01 eV on average and 0.08 at most with a finer k-mesh (15 holes, in PBEsol); by 0.03 eV on average and 0.13 at most with a cutoff of 600 eV and exact projectors (9 holes, in r²SCAN). Between our thin slabs of one compound, the distance of the substrate's own lines from each other varies by up to about 0.4 eV (0.7 in SrTiO₃). No shift of a surface species from a free molecule was checked against measurements, and such a one also has the error of the face's vacuum level. The lines are for this coverage, and include the field of the species in the other cells. In three PBEsol tests outside metals, a quarter of the coverage moved a line by 0.14 to 0.37 eV, or 14 to 27% of the species' change to the vacuum level. A line also depends on its structure: bonds 0.02 Å shorter moved one molecule's Hf 4f by 0.22 eV.", "substrate": {"about": "Its own lines are of a hole on one atom near the clean slab's middle, which is only 5 Å under its outermost atoms, moved by their initial-state shifts to the mean of that element's atoms there.", "binding_energy_eV": {"Zr 3d5/2": {"r²SCAN": 187.24, "HSE06": 187.28, "PBEsol": 186.89}, "O 1s": {"r²SCAN": 535.68, "HSE06": 535.68, "PBEsol": 535.82}}, "standard_deviation_of_those_atoms'_levels_in_r²SCAN_eV": {"Zr": 0.01, "O": 0.16}, "electronic_permittivity_in_the_slab's_middle_in_r²SCAN": 4.5, "change_of_the_vacuum_level_from_the_clean_face's_in_r²SCAN_eV": -0.43}, "lines": [{"line": "O 1s", "atom": "O1", "which_is": "O in CH3O, bonded to C, and to 2 Zr of the surface", "atoms_like_it_with_itself": 1, "bond_lengths_ang": {"C": [1.42], "surface Zr": [2.17, 2.17]}, "height_over_the_clean_face's_outermost_heavy_atom_ang": 0.4, "binding_energy_eV": {"r²SCAN": 536.93, "HSE06": 536.95, "PBEsol": 537.08}, "shifts": [{"from": "the substrate's own line", "eV": {"r²SCAN": 1.25, "HSE06": 1.26, "PBEsol": 1.27}, "initial-state_part_in_r²SCAN_eV": 0.39, "final-state_part_in_r²SCAN_eV": 0.86}, {"from": "free MeOH's O bonded to H and C", "eV": {"r²SCAN": -2.17, "HSE06": -2.15, "PBEsol": -2.1}, "initial-state_part_in_r²SCAN_eV": 0.75, "final-state_part_in_r²SCAN_eV": -2.92}], "in_r²SCAN": {"bader_charge_without_and_with_the_hole_e": [-1.25, -0.75], "species'_gain_of_bader_electrons_with_the_hole": 0.3, "correction_for_the_hole's_images_already_included_eV": 3.05}}, {"line": "C 1s", "atom": "C2", "which_is": "C in CH3O, bonded to 3 H and O", "atoms_like_it_with_itself": 1, "bond_lengths_ang": {"H": [1.09, 1.09, 1.09], "O": [1.42]}, "height_over_the_clean_face's_outermost_heavy_atom_ang": 1.7, "binding_energy_eV": {"r²SCAN": 291.7, "HSE06": 291.74, "PBEsol": 291.64}, "shifts": [{"from": "free MeOH's C bonded to 3 H and O", "eV": {"r²SCAN": -0.8, "HSE06": -0.78, "PBEsol": -0.84}, "initial-state_part_in_r²SCAN_eV": 0.84, "final-state_part_in_r²SCAN_eV": -1.64}], "in_r²SCAN": {"bader_charge_without_and_with_the_hole_e": [0.52, -0.55], "species'_gain_of_bader_electrons_with_the_hole": 0.19, "correction_for_the_hole's_images_already_included_eV": 3.3}}, {"line": "Zr 3d5/2", "atom": "Zr3", "which_is": "surface Zr bonded to 6 O, and to O of the species", "atoms_like_it_with_itself": 1, "bond_lengths_ang": {"O": [2.04, 2.06, 2.14, 2.28, 2.29, 2.44], "species O": [2.17]}, "height_over_the_clean_face's_outermost_heavy_atom_ang": -1.1, "binding_energy_eV": {"r²SCAN": 187.58, "HSE06": 187.64, "PBEsol": 187.22}, "shifts": [{"from": "the substrate's own line", "eV": {"r²SCAN": 0.34, "HSE06": 0.35, "PBEsol": 0.33}, "initial-state_part_in_r²SCAN_eV": 0.24, "final-state_part_in_r²SCAN_eV": 0.1}], "in_r²SCAN": {"bader_charge_without_and_with_the_hole_e": [2.66, 2.7], "correction_for_the_hole's_images_already_included_eV": 2.82}}, {"line": "O 1s", "atom": "O4", "which_is": "surface O bonded to H and 2 Zr", "atoms_like_it_with_itself": 1, "bond_lengths_ang": {"H": [0.97], "Zr": [2.16, 2.44]}, "height_over_the_clean_face's_outermost_heavy_atom_ang": -0.1, "binding_energy_eV": {"r²SCAN": 537.0, "HSE06": 537.01, "PBEsol": 536.99}, "shifts": [{"from": "the substrate's own line", "eV": {"r²SCAN": 1.32, "HSE06": 1.33, "PBEsol": 1.18}, "initial-state_part_in_r²SCAN_eV": 0.29, "final-state_part_in_r²SCAN_eV": 1.03}], "in_r²SCAN": {"bader_charge_without_and_with_the_hole_e": [-1.31, -0.85], "correction_for_the_hole's_images_already_included_eV": 2.92}}, {"line": "Zr 3d5/2", "atom": "Zr5", "which_is": "surface Zr bonded to 5 O, and to O of the species", "atoms_like_it_with_itself": 1, "bond_lengths_ang": {"O": [2.04, 2.05, 2.1, 2.15, 2.3], "species O": [2.17]}, "height_over_the_clean_face's_outermost_heavy_atom_ang": -0.9, "binding_energy_eV": {"r²SCAN": 187.23, "HSE06": 187.28, "PBEsol": 186.9}, "shifts": [{"from": "the substrate's own line", "eV": {"r²SCAN": -0.01, "HSE06": 0.0, "PBEsol": 0.01}, "initial-state_part_in_r²SCAN_eV": -0.13, "final-state_part_in_r²SCAN_eV": 0.12}], "in_r²SCAN": {"bader_charge_without_and_with_the_hole_e": [2.64, 2.68], "correction_for_the_hole's_images_already_included_eV": 2.83}}], "agreement_of_the_functionals": {"shifts_whose_sign_they_agree_on": 5, "shifts_whose_sign_they_disagree_on": 0, "other_shifts_within_0.1_eV_of_zero_in_one_or_more": 1, "their_mean_span": "0.06 eV, or 6% of the shifts' mean size"}, "clean_face's_top_atoms'_binding_energies_in_r²SCAN_eV": ["O bonded to 2 Zr, 0.2 Å deep: 534.88", "Zr bonded to 5 O, 0.9 Å deep: 187.20", "Zr bonded to 6 O, 1.1 Å deep: 187.10", "O bonded to 3 Zr, 1.7 Å deep: 535.98", "O bonded to 4 Zr, 2.0 Å deep: 535.97", "O bonded to 4 Zr, 2.6 Å deep: 535.77"], "structure": {"about": "In Å, with z along the outward normal. The atoms with lines are numbered, and the rest of the species and the slab's nearest atoms follow.", "cell_ang": [[10.255, 0.0, 0.0], [0.0, 10.464, 0.0], [0.0, 0.0, 23.0]], "atoms": ["O1 0.00 0.00 0.00", "C2 0.29 -0.31 1.36", "Zr3 -0.95 -1.28 -1.46", "O4 -2.59 0.25 -0.51", "Zr5 1.09 1.43 -1.22", "H -0.43 -1.03 1.75", "H 1.30 -0.74 1.43", "H 0.25 0.61 1.96", "H -1.98 0.65 0.12", "O -0.10 2.86 -0.37", "O -0.04 -2.74 -0.38", "O 2.40 2.81 -1.99", "O -2.64 -2.37 -1.94", "O 0.44 -0.07 -2.54", "O 2.82 0.25 -0.69", "Zr -4.10 1.60 -1.29", "O 0.03 -2.67 -2.97", "O -1.99 -0.29 -3.26", "O 0.02 2.48 -2.95", "O -4.78 -0.01 -2.38", "O -2.73 2.81 -2.00", "Zr 1.29 -3.85 -1.31", "Zr 1.51 3.63 -3.83", "Zr -3.53 -1.53 -3.82", "Zr 1.54 -1.56 -3.91", "O 3.15 -0.38 -3.41", "Zr -0.76 1.01 -4.20", "Zr -1.27 4.10 -1.44"]}, "run_times": ["the ground state of a slab in VASP, in PBEsol and then r²SCAN and then HSE06, with its answer to a field (102 atoms): 1,615 s on 16 vCPUs (Intel Xeon).", "a core hole of a slab in VASP, in PBEsol and then r²SCAN and then HSE06, 5 runs (102 atoms): 741 to 1,382 s each on 16 vCPUs (AMD EPYC, Intel Xeon)."]}